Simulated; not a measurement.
{"formula": "K3NbS4", "space_group": "Pnma", "property": "surface energy and band edges", "of": {"face": "(0 0 1)", "termination": "S, with 2 K at 0.31 Å beneath it as cut"}, "method": {"name": "r²SCAN+rVV10 on a slab, with HSE06 for the band edges that are marked so", "program": "dft", "known_error": "In our tests on ten faces, ionisation energies were on average 0.4 eV off in HSE06 and 0.8 in r²SCAN, and up to 1.1 and 1.7 too low (MgO), and seven faces' affinities 0.3 and 0.4 eV off on average, and up to 0.9 and 1.2; the surface energy is untested."}, "notes": ["The cut parts a slightly buckled plane of atoms, and a face that ends in the whole plane can have very different values.", "The cut breaks 14.3 K–S (3.19 to 3.39 Å) and 2.0 Nb–S (2.27 Å) bonds per nm², for the two new faces together.", "The slab is bare and stoichiometric. A learned potential (PET-OMat) chose its cut and starting positions, from which r²SCAN+rVV10 relaxed it, with its middle held. A reconstruction may have been missed.", "The remaining notes are on the crystal's structure and ground state.", "The gap in r²SCAN+rVV10 is typically 20 to 30% too narrow, by our tests."], "caution": "Some of these results are doubtful; see the notes after them.", "values": {"surface_energy_J_per_m2": 0.38, "ionisation_energy_eV": 4.18, "electron_affinity_eV": 1.5, "ionisation_energy_hse06_eV": 4.53, "electron_affinity_hse06_eV": 1.22, "gap_at_face_eV": 2.68, "tensile_surface_stress_averaged_over_directions_N_per_m": 0.5, "outer_atoms_move_out_from_slab_middle_A": {"S": 0.15}}, "structure": {"cell": {"a": 9.24, "b": 10.614, "c": 9.349}, "sites": [["K", "4c", 0.1346, 0.25, 0.0827], ["K", "8d", 0.0564, 0.5443, 0.289], ["Nb", "4c", 0.2138, 0.25, 0.5139], ["S", "4c", 0.1916, 0.25, 0.7561], ["S", "4c", 0.4879, 0.25, 0.0852], ["S", "8d", 0.1661, 0.5726, 0.9479]], "relaxed_in": "r²SCAN+rVV10", "starting_structure": "a calculated one from the Materials Project", "slab": {"atoms": 96, "thickness_A": 28.0, "surface_cell": {"a": 9.24, "b": 10.61, "gamma": 90.0}}}, "ground_state": {"method": "r²SCAN+rVV10", "program": "dft", "energy_above_hull_meV_per_atom": 0, "magnetic_order": "none"}, "notes_on_the_results": {"notes": ["Relaxing forms new Nb–S bonds of 2.31 Å in place of severed ones.", "It moves S atoms by up to 2.5 Å, so the values are of a face that has rearranged, and may no longer end as it was cut.", "Another cut of this face gives 0.32 J/m².", "Another cut of this face gives 0.43 J/m²."]}, "run_times": {"this_property": ["The learned potential PET-OMat, first guess at the structure, which DFT may not use (32 atoms): 14 s on 4 vCPUs (AMD EPYC).", "The learned potential PET-OMat, screening and relaxations of candidate slabs, 3 runs (at most 128 atoms): from 51 s (1 face) to 12 min (14 faces) on 16 vCPUs (AMD EPYC), summing to 15 min.", "r²SCAN+rVV10 relaxation in a fixed cell, 12 runs (4 k-points, cell with vacuum): from 36 s (32 atoms, 6 steps) to 2.0 min (96 atoms, 6 steps) on 16 vCPUs (Intel Xeon), summing to 16 min.", "r²SCAN+rVV10 single point, 21 runs: from 14 s (32 atoms, 18 k-points) to 2.2 min (96 atoms, 6 k-points, cell with vacuum) on 16 vCPUs, summing to 15 min.", "r²SCAN+rVV10 single point with band energies, 7 runs: from 12 s (32 atoms, 3×3×3 k-mesh, bands at 1 k-point) to 2.9 min (96 atoms, 6 k-points, bands at 12 k-points, cell with vacuum) on 16 vCPUs (Intel Xeon), summing to 12 min.", "r²SCAN+rVV10 single point with band energies (32 atoms, 8 k-points, bands at 1 k-point): 20 s on 4 vCPUs (Intel Xeon).", "HSE06 single point (32 atoms, 8 k-points): 25 s on 32 vCPUs (Intel Xeon).", "HSE06 single point, 6 runs (cell with vacuum): from 64 s (32 atoms, 4 k-points) to 4.8 min (64 atoms, 4 k-points) on 16 vCPUs (Intel Xeon), summing to 18 min.", "Together these used 20 vCPU-hours.", "These runs were for 6 cuts of its faces together."]}}